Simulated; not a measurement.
{"material": "amorphous As₄₉Se₅₁", "family": "selector and phase-change alloys", "design": {"base": "Se", "second": "As", "second_percent": 49, "third": null, "third_percent": 0, "fourth": null, "fourth_percent": 0}, "nominal_atomic_percent": {"As": 49.0, "Se": 51.0}, "method": "One cell of this glass, which learned potentials quenched from the melt and DFT then relaxed. One cell's values scatter about the glass's. The melts were cooled under a load, which was chosen to bring six trial glasses near their measured densities. So fast a quench leaves more disorder than a real glass has, and the composition may really crystallise or unmix. VASP then calculated the cells in r²SCAN+rVV10 at one k-point, without spin. A learned potential proposes how the ions follow a strain or a field, and directions in which it slides are pinned. That can leave one cell's modulus a fifth too high. The moduli are Voigt's averages, an upper bound. Neighbours are counted within 0.4 Å of the sum of their covalent radii but not across four-membered rings, and their means are over the atoms. The mean bond length averages each kind of bond's median. The formation energy is from the elements' crystals and molecules, with no correction. The electrons' responses are plain r²SCAN's. The spectrum is of independent electrons on a finer mesh, with the empty bands raised by HSE06's shift. Tauc's line is fitted where α is 100,000 to 400,000 per cm. The index is at 1550 nm, from that spectrum alone. The index leaves out the defects' absorption, below the Tauc gap or under 0.25 eV in r²SCAN. A nearly gapless cell's index can be a fifth from the others'.", "check_against_measurements": {"summary": "Against measurements on chalcogenide films and glasses, this method's mean error, and its root-mean-square error in a change, were: density 3% low and 4% (32 cases, and 1 with no value); Young's modulus 14% low and 20% (32 cases); index 7% high and 11% (18 cases); dielectric constant κ 4% high and 24% (8 cases, and 2 with no value); Tauc gap 22% low and 29% (27 cases). Over amorphous materials of all sorts, they were 1% high and 2% for 50 bond lengths, and 1% high and 13% for 53 coordination numbers. Between like materials the Tauc gap did no better than predicting no change. There were too few cases to judge dielectric constant κ. No formation energy or thermal conductivity was compared.", "properties": {"density": {"bar": "met", "least_change_taken_as_resolved": "10%"}, "Young's modulus": {"bar": "missed, with an error in a change of 20%, against a bar of 13% and 44% for predicting no change", "least_change_taken_as_resolved": "22%"}, "refractive index": {"bar": "missed, with an error in a change of 11%, against a bar of 3.5% and 22% for predicting no change", "least_change_taken_as_resolved": "13%"}, "mean bond length": {"bar": "missed, with an error in a change of 2.7% among films, against a bar of 2% and 22% for predicting no change", "least_change_taken_as_resolved": "4%"}, "mean coordination number": {"bar": "missed, with an error in a change of 13% (15% among films), against a bar of 10% and 69% for predicting no change", "least_change_taken_as_resolved": "17%"}}, "failed": {"Tauc gap, between like materials": "an error in a change of 29%, against a bar of 9% and 24% for predicting no change"}}, "atoms_in_the_cell": {"As": 48, "Se": 50}, "density_g_per_cm3": 4.404, "youngs_modulus_gpa": 13.675, "mean_coordination": 2.49, "mean_bond_length_angstrom": 2.436, "formation_energy_ev_per_atom": -0.027, "bulk_modulus_gpa": 13.224, "shear_modulus_gpa": 5.15, "failures": [], "structure_from_the_learned_potential": {"cubic_cell_side_angstrom": 14.19, "positions_angstrom": {"As": [[13.342, 11.79, 8.788], [5.268, 8.346, 3.139], [6.201, 3.911, 1.26], [9.801, 8.364, 6.527], [6.851, 6.264, 0.609], [6.078, 9.626, 8.91], [0.196, 7.562, 5.139], [2.933, 8.879, 0.169], [9.81, 2.269, 7.392], [8.797, 0.381, 4.087], [5.061, 0.92, 0.167], [11.946, 11.638, 2.017], [8.893, 9.805, 10.356], [2.876, 1.868, 13.696], [4.622, 11.577, 1.359], [9.456, 10.65, 13.643], [14.099, 5.735, 13.093], [11.686, 3.796, 2.041], [0.668, 5.478, 2.555], [10.954, 7.714, 8.637], [12.161, 8.34, 4.167], [2.046, 2.838, 8.332], [2.278, 13.362, 10.095], [13.099, 12.438, 5.044], [11.998, 13.217, 0.094], [0.204, 13.221, 7.055], [8.948, 14.181, 12.212], [4.642, 3.39, 5.194], [9.661, 3.864, 0.595], [3.043, 12.57, 12.38], [11.588, 11.396, 12.684], [0.017, 4.833, 9.784], [3.254, 0.835, 3.223], [12.353, 4.048, 12.772], [2.93, 11.11, 9.178], [4.19, 5.91, 12.262], [5.419, 1.866, 8.419], [1.259, 11.941, 2.656], [5.696, 12.751, 6.987], [4.013, 8.144, 11.12], [6.901, 11.412, 4.129], [12.476, 4.786, 7.989], [4.485, 5.754, 8.435], [8.739, 1.183, 9.346], [2.38, 2.435, 4.915], [11.044, 0.226, 6.804], [12.516, 6.152, 2.144], [4.053, 7.142, 5.037]], "Se": [[0.832, 10.074, 8.63], [13.615, 2.884, 11.094], [10.598, 6.711, 4.965], [2.787, 1.064, 6.836], [10.419, 9.845, 1.495], [9.776, 14.129, 0.266], [3.573, 11.594, 6.896], [11.672, 9.836, 6.109], [13.069, 2.688, 0.436], [6.884, 12.209, 1.833], [9.158, 12.212, 4.578], [2.846, 7.352, 9.178], [3.745, 2.658, 9.998], [2.386, 2.542, 1.748], [7.896, 1.565, 6.089], [13.115, 7.106, 7.687], [9.558, 8.626, 12.324], [12.693, 7.296, 0.065], [7.443, 9.067, 3.916], [10.362, 5.395, 8.968], [14.171, 12.978, 10.681], [14.18, 13.878, 3.37], [5.169, 9.735, 14.081], [5.487, 1.584, 3.752], [4.329, 5.195, 3.595], [1.347, 7.73, 2.95], [14.149, 5.16, 4.851], [5.595, 13.748, 9.195], [0.631, 10.752, 4.701], [9.246, 6.226, 0.578], [11.092, 0.95, 4.478], [1.683, 13.966, 13.785], [7.343, 11.006, 7.368], [3.415, 6.503, 0.261], [5.249, 13.604, 12.509], [5.774, 6.868, 6.696], [10.376, 12.56, 11.016], [13.167, 1.064, 7.461], [6.752, 10.756, 10.958], [10.09, 1.873, 11.224], [14.014, 10.844, 1.053], [8.203, 3.343, 2.429], [13.444, 6.724, 11.008], [2.676, 4.863, 7.076], [6.36, 2.706, 13.355], [2.017, 8.984, 12.147], [7.125, 2.9, 9.76], [7.725, 7.885, 9.3], [3.997, 10.37, 3.407], [6.589, 6.193, 12.418]]}}, "structure_relaxed_by_dft": {"cubic_cell_side_angstrom": 14.169, "positions_angstrom": {"As": [[13.289, 11.72, 8.848], [5.186, 8.369, 3.078], [6.231, 3.859, 1.398], [9.736, 8.314, 6.425], [6.796, 6.259, 0.642], [6.037, 9.629, 8.874], [0.215, 7.552, 5.169], [2.955, 8.805, 0.197], [9.782, 2.3, 7.339], [8.753, 0.384, 4.049], [4.994, 0.91, 0.173], [11.944, 11.619, 2.004], [8.881, 9.803, 10.29], [2.85, 1.927, 13.644], [4.571, 11.554, 1.298], [9.365, 10.592, 13.672], [14.101, 5.705, 13.102], [11.683, 3.916, 2.13], [0.755, 5.509, 2.563], [10.941, 7.688, 8.523], [12.236, 8.374, 4.139], [2.007, 2.875, 8.257], [2.201, 13.405, 10.014], [13.13, 12.428, 5.113], [11.908, 13.219, 0.104], [0.227, 13.179, 7.143], [8.924, 0.053, 12.167], [4.593, 3.399, 5.208], [9.661, 4.039, 0.671], [2.988, 12.605, 12.296], [11.49, 11.341, 12.72], [0.011, 4.714, 9.755], [3.331, 0.848, 3.175], [12.365, 4.002, 12.79], [2.937, 11.146, 9.132], [4.206, 5.749, 12.309], [5.417, 1.883, 8.438], [1.292, 11.941, 2.682], [5.682, 12.775, 6.936], [4.025, 8.004, 11.179], [6.901, 11.375, 4.066], [12.301, 4.597, 8.069], [4.543, 5.724, 8.306], [8.771, 1.213, 9.325], [2.35, 2.397, 4.866], [11.002, 0.238, 6.778], [12.589, 6.246, 2.149], [3.995, 7.163, 4.994]], "Se": [[0.861, 10.042, 8.665], [13.888, 2.877, 11.299], [10.585, 6.742, 4.784], [2.803, 1.056, 6.823], [10.433, 9.787, 1.513], [9.621, 14.031, 0.254], [3.549, 11.638, 6.83], [11.642, 9.777, 6.172], [13.01, 2.687, 0.549], [6.805, 12.284, 1.806], [9.176, 12.176, 4.426], [2.887, 7.235, 9.186], [3.71, 2.759, 9.931], [2.401, 2.585, 1.73], [7.849, 1.461, 6.108], [13.059, 6.897, 7.643], [9.539, 8.614, 12.262], [12.695, 7.339, 0.035], [7.438, 9.033, 3.695], [10.251, 5.394, 9.005], [14.121, 12.878, 10.748], [0.031, 13.877, 3.448], [5.195, 9.679, 14.08], [5.533, 1.614, 3.766], [4.356, 5.198, 3.575], [1.43, 7.761, 2.975], [14.167, 5.155, 4.841], [5.561, 13.718, 9.166], [0.617, 10.695, 4.674], [9.18, 6.392, 0.732], [11.032, 0.981, 4.445], [1.666, 13.987, 13.74], [7.289, 10.997, 7.286], [3.457, 6.422, 0.318], [5.19, 13.65, 12.426], [5.783, 6.927, 6.59], [10.27, 12.486, 11.017], [13.141, 1.052, 7.448], [6.754, 10.789, 10.9], [10.198, 1.865, 11.157], [14.05, 10.948, 0.985], [8.297, 3.437, 2.547], [13.434, 6.623, 11.001], [2.681, 4.908, 6.948], [6.405, 2.673, 13.447], [2.015, 8.827, 12.183], [7.108, 2.849, 9.867], [7.66, 7.876, 9.211], [3.971, 10.425, 3.401], [6.616, 6.078, 12.425]]}}, "run_times": ["melt and quench on a learned NEP in LAMMPS, and an anneal on PET-MAD-S 1.6, 6 runs (98 to 102 atoms): 690 to 1,155 s each on 4 vCPUs (AMD EPYC).", "r²SCAN+rVV10 relaxation in VASP, 6 runs (98 to 102 atoms): 439 to 1,670 s each on 16 vCPUs (AMD EPYC, Intel Xeon).", "r²SCAN response to a field in VASP, 4 runs (98 to 102 atoms): 1,328 to 3,467 s each on 16 vCPUs (AMD EPYC).", "r²SCAN+rVV10 force constants in VASP, 4 runs (98 to 102 atoms): 417 to 703 s each on 16 vCPUs (AMD EPYC, Intel Xeon).", "r²SCAN+rVV10 elastic constants in VASP, 6 runs (98 to 102 atoms): 652 to 1,310 s each on 16 vCPUs (AMD EPYC, Intel Xeon).", "HSE06 levels in VASP, 4 runs (98 to 102 atoms): 167 to 212 s each on 16 vCPUs (AMD EPYC, Intel Xeon).", "r²SCAN optical spectrum in VASP, 4 runs (98 to 102 atoms): 366 to 846 s each on 16 vCPUs (AMD EPYC, Intel Xeon)."]}